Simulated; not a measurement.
{"formula": "HgCdSeS", "space_group": "R3m", "property": "doping limits", "method": {"name": "r²SCAN+rVV10 supercells of the charged native defects, at one k-point, corrected for their size, and set against HSE06's band edges", "program": "VASP 6.6.1, with our DFT code for the band edges and the permittivity, and pydefect 0.10.1 for the correction", "known_error": "Where two crystals' limits differed by 0.75 eV or more, the one with the lower value had reached the higher measured carrier density in 26 of 26 p-type pairs, mostly against three oxides, and 36 of 47 n-type ones, and in wide gaps the limits can be too hopeful by 0.7 eV or more."}, "notes": ["A limit is the Fermi level at which the first of these native defects costs nothing, and says nothing of whether a dopant dissolves or is shallow.", "The remaining notes are on the crystal's structure and ground state.", "The ground state's two gaps alone don't show whether spin–orbit coupling has inverted the bands."], "caution": "The crystal's structure or ground state is in some doubt; see the notes after the results.", "structure": {"cell": {"a": 4.239, "c": 20.782}, "sites": [["Hg", "3a", 0, 0, 0], ["Cd", "3a", 0, 0, 0.4917], ["Se", "3a", 0, 0, 0.6192], ["S", "3a", 0, 0, 0.1227]], "relaxed_in": "r²SCAN+rVV10", "starting_structure": "a calculated one from the Alexandria database"}, "values": {"host_band_gap_eV": 0.69, "p_type_limit_above_valence_band_eV": -0.28, "n_type_limit_below_conduction_band_eV": -0.61, "growth_for_these_limits": "the best for each doping"}, "ground_state": {"method": "r²SCAN+rVV10", "program": "our DFT code", "energy_above_hull_meV_per_atom": 37, "magnetic_order": "none"}, "notes_on_the_results": {"notes": ["The limits are from vacancies of Hg, Cd, Se and S; interstitial Hg, Cd, Se and S; the antisites S on Hg, S on Cd, Se on Hg, Se on Cd, Hg on S, Hg on Se, Cd on S and Cd on Se. Net charges are in brackets, with any spin. With its electrons paired, each is taken at its usual charges, or, if it has none, at growing charges of both signs, up to one that is too great for it, and beyond 4 only as far as its ions' full charges lead. Unpaired electrons are tried where one of those states has a level for them. A listed state needn't be the defect's stable one anywhere in the gap, and at a high charge may include carriers that the host traps beside it. The supercell has 48 atoms, and its images lie 11.2 Å apart. There, at one mean-value k-point, away from Γ, VASP relaxed 79 defect structures with PBEsol, and then, with r²SCAN+rVV10, each defect's best at each charge that it held. A relaxation stops, often at its first step in the second functional, once it is predicted to gain under 4 meV more in the first or 8 meV in the second, and that gain is counted. One that runs out of steps may have up to 50 meV left. The size correction (after Kumagai and Oba) uses a static permittivity of 13.1 to 15.6 by axis, from our DFT code's perturbation theory with r²SCAN. That functional gives this crystal a direct gap of only 0.21 eV, so the permittivity is a rough one, from a coarse k-mesh that avoids the points of high symmetry.", "Aligned by the mean electrostatic potential, HSE06's valence-band top lies 0.26 eV below r²SCAN+rVV10's, and its conduction-band bottom 0.28 eV above r²SCAN+rVV10's, whose gap is 0.16 eV with the supercell's settings. These values leave out spin–orbit coupling, which narrows the ground state's gap by 0.08 eV. The chemical potentials are bounded by the crystal's competing phases, calculated in our DFT code with r²SCAN+rVV10 at 0 K. Any lower form of its own formula is ignored. These energies put the crystal 37 meV per atom above its competing phases of other formulas, so it is taken as level with them, which narrows the chemical potentials' range or fixes them.", "p-type limit: −0.28 eV, counted from the valence-band top into the gap, and so inside the band. Only with the Fermi level there would interstitial Hg (2+) and interstitial Cd (2+) cost nothing. By HSE06's edges that is too near the edge to tell whether p-type doping is hindered. This is with chemical potentials, counted from the elements at 0 K, of −0.51 eV for Hg, −1.56 eV for Cd, 0.00 eV for Se and −0.01 eV for S, in equilibrium with elemental Se, solid CdS from the Materials Project and solid HgSe from the Materials Project.", "In that growth, with the Fermi level at the valence-band top, the formation energies, in the order in which the donors would pin it, are 0.55 eV for interstitial Hg (2+), 0.55 eV for interstitial Cd (2+), 0.73 eV for the Se vacancy (2+), 0.83 eV for Se on Hg (2+), 0.89 eV for Hg on Se (2+), 2.12 eV for Cd on Se (4+), 2.56 eV for Cd on S (4+), 1.29 eV for S on Hg (2+), 1.32 eV for the S vacancy (2+), 1.37 eV for Se on Cd (2+), 1.47 eV for Hg on S (2+), 1.74 eV for S on Cd (2+), 2.95 eV for Cd on S (3+, spin 1/2), 1.07 eV for Se on Hg (+, spin 1/2), 2.44 eV for Cd on Se (2+), 1.41 eV for Se on Cd (+, spin 1/2), 1.48 eV for S on Hg (+, spin 1/2), 3.02 eV for Cd on S (2+) and 1.59 eV for S on Cd (+, spin 1/2). Where a defect costs more at a greater charge, by these energies it never takes that charge with the Fermi level in the gap. Interstitial Hg (2+) has 3 Se at 2.69 Å, 1 S at 2.72 Å, 3 Hg at 3.18 Å and 3 Cd at 3.21 to 3.24 Å.", "n-type limit: −0.61 eV, counted from the conduction-band bottom into the gap, and so inside the band. Only with the Fermi level there would the Hg vacancy (2−) cost nothing. This is with chemical potentials, counted from the elements at 0 K, of 0.00 eV for Hg, −1.09 eV for Cd, −0.51 eV for Se and −0.48 eV for S, in equilibrium with elemental Hg, solid CdS from the Materials Project, solid HgSe from the Materials Project and solid HgS from the Materials Project.", "In that growth, with the Fermi level at the conduction-band bottom, the formation energies, in the order in which the acceptors would pin it, are 1.23 eV for the Hg vacancy (2−), 1.42 eV for the Cd vacancy (2−), 2.53 eV for Hg on Se (2−), 2.56 eV for the Se vacancy (2−), 6.19 eV for Cd on Se (4−), 4.89 eV for Cd on Se (3−, spin 1/2), 1.71 eV for the Se vacancy (−, spin 1/2), 7.30 eV for Hg on S (4−), 3.71 eV for the S vacancy (2−), 3.77 eV for Cd on Se (2−), 4.01 eV for interstitial S (2−), 2.04 eV for Hg on Se (−, spin 1/2), 4.14 eV for Hg on S (2−), 8.55 eV for Cd on S (4−), 4.65 eV for interstitial Se (2−), 7.13 eV for Cd on S (3−, spin 1/2), 4.98 eV for Cd on S (2−), 2.49 eV for the S vacancy (−, spin 1/2), 3.05 eV for Hg on S (−, spin 1/2), 3.18 eV for Cd on Se (−, spin 1/2), 3.52 eV for interstitial S (−, spin 1/2), 3.99 eV for interstitial Se (−, spin 1/2) and 4.46 eV for Cd on S (−, spin 1/2). Where a defect costs more at a greater charge, by these energies it never takes that charge with the Fermi level in the gap. For Hg on Se (4−) there is only a rough estimate from PBEsol, by which it would pin the Fermi level later. Around the Hg vacancy (2−), its nearest S (at first 2.55 Å away) moves about 0.15 Å inwards, and its 3 nearest Se (at first 2.64 Å away) move about 0.45 Å inwards.", "S on Hg (4+), S on Hg (3+), S on Cd (4+), S on Cd (3+), Se on Hg (4+), Se on Hg (3+), Se on Cd (4+), Se on Cd (3+), Hg on S (4+), Hg on S (3+), Hg on Se (4+) and Hg on Se (3+) are left out, since each doesn't hold that charge here, and takes electrons from the valence band or from distant atoms. Hg on S (3−) is left out, since it doesn't hold that charge here, and gives electrons to the conduction band or to distant atoms. Whether a defect holds a charge was tested only in PBEsol or r²SCAN, so a state that is left out might be held with the Fermi level between r²SCAN's band edge and HSE06's. Both limits lie beyond r²SCAN's own band edges, so such a state could pin the Fermi level sooner. A hole or an electron in a wide orbital that is made of a band's own states is taken to move with that band's edge from r²SCAN to HSE06. The formation energies above include that change, which is 0.55 eV for the S vacancy (2−), 0.28 eV for the S vacancy (−, spin 1/2), 0.55 eV for the Se vacancy (2−), 0.28 eV for the Se vacancy (−, spin 1/2), 0.55 eV for Hg on S (2−), 0.55 eV for Hg on S (4−), 0.28 eV for Hg on S (−, spin 1/2), 0.55 eV for Cd on S (4−), 0.28 eV for Cd on S (−, spin 1/2), 0.55 eV for Cd on S (3−, spin 1/2), 0.55 eV for Cd on Se (4−) and 0.28 eV for Cd on Se (3−, spin 1/2).", "The remaining notes are on the crystal's structure and ground state.", "In r²SCAN+rVV10, a gap as narrow as this crystal's is often half the real one, or less."]}, "run_times": {"this_property": ["Our DFT code, r²SCAN single point, 2 runs (4 atoms): 6 s (108 k-points) and 12 s (392 k-points) on 4 vCPUs (AMD EPYC).", "Our DFT code, r²SCAN single point with band energies, 4 runs (4 atoms, 242 k-points): from 7 s (bands at 12 k-points) to 20 s (bands at 150 k-points) on 4 vCPUs (AMD EPYC), summing to 45 s.", "Our DFT code, HSE06 single point with band energies, 2 runs (4 atoms, 196 k-points): 29 s (bands at 1 k-point) and 58 s (bands at 3 k-points) on 16 vCPUs (AMD EPYC).", "Our DFT code, r²SCAN single point with band energies (4 atoms, 196 k-points, bands at 4 k-points): 8 s on 4 vCPUs (Intel Xeon Platinum 8488C).", "Our DFT code, r²SCAN DFPT permittivity and Born charges with their ground state (4 atoms, 108 k-points): 4.6 min on 4 vCPUs (Intel Xeon Platinum 8259CL).", "Our DFT code, r²SCAN DFPT Γ-point phonons with their ground state (4 atoms, 108 k-points): 3.9 min on 4 vCPUs (Intel Xeon 6975P-C).", "pydefect, finite-size charge corrections, 121 runs: 2 to 7 s each on 4 vCPUs, summing to 6.0 min.", "Its runs, timed or not, include those on the perfect crystal, and any on an element, but not those behind its hull of competing phases."]}}